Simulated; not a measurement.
{"formula": "Na6CuF12", "space_group": "R-3", "property": "magnetic ordering temperature, exchange couplings and magnons", "method": {"name": "r²SCAN fit to collinear orders' energies, with a classical Monte Carlo", "program": "The DFT code and UppASD 6.0.2", "known_error": "Our tests had too few crystals with such spins to give its error."}, "notes": ["The couplings are from the energies of collinear orders, with the relaxed crystal held. 6 runs were made, in cells of up to 38 atoms. The k-meshes have 40 to 50 points.", "The Curie–Weiss temperature is much rougher than an ordering temperature, and can have the wrong sign where couplings compete.", "With the same couplings, quantum spins S would have mean-field and Curie–Weiss temperatures (S + 1)/S times as large as these classical ones.", "The remaining notes are on the crystal's structure and ground state.", "r²SCAN can choose the wrong magnetic order, or give one to a crystal that really has none."], "caution": "Some of these results are doubtful; see the notes after them.", "values": {"curie_temperature_K": null}, "structure": {"cell": {"a": 9.657, "c": 9.153}, "sites": [["Na", "18f", 0.0563, 0.4745, 0.3252], ["Cu", "3a", 0, 0, 0], ["F", "18f", 0.042, 0.1823, 0.8889], ["F", "18f", 0.0802, 0.2501, 0.3943]], "relaxed_in": "r²SCAN", "starting_structure": "a calculated one from the Alexandria database"}, "ground_state": {"method": "r²SCAN", "program": "dft", "energy_above_hull_meV_per_atom": 31, "magnetic_order": "ferromagnetic"}, "notes_on_the_results": {"notes": ["This fit gave KCuF₃ five times its measured temperature, so with spins on Cu none of the figures below is given as a value.", "They are fitted to E = −Σ J e·e over pairs of unit vectors, so a positive J favours parallel spins. There are 3 couplings, out to 9.2 Å, which take in those of longer bonds. They have as many terms as there are energies, so nothing tests the fit. The spins are Cu 5.0 μB, as their shares of the net moment when all are parallel.", "The chief couplings in meV, each with the first atom's number of such neighbours: Cu–Cu +2.5 (6 at 6.36 Å), +300.0 (6 at 8.27 Å), +1.3 (2 at 9.15 Å).", "All of one atom's couplings add up to: Cu +1820 meV.", "In the model this order is stable against every small turn, so no spiral, canting or other order lies lower.", "In a classical Monte Carlo (UppASD) it orders at 5250 K, against 7030 K in mean field. The order's stiffness depends on distant couplings, which stand in for all longer ones, so the Monte Carlo's figure is rough. The Curie–Weiss temperature is +7030 K for these classical spins.", "Magnons, by UppASD's linear spin-wave theory without anisotropy: their band is 1450 meV wide, and the stiffness D of ħω = Dq² is 7530 meV Å², the geometric mean of three principal values that run from 5600 to 13000. That is an exchange stiffness A of 61 pJ/m. But the long waves depend too much on distant couplings for that to be given as a value.", "The remaining notes are on the crystal's structure and ground state.", "The gap depends on the magnetic order: on the k-points of the final runs in r²SCAN, an order with opposed spins at +15.7 meV per Cu has a gap about 0.4 eV wider than the given order's.", "Without a U, the gap in r²SCAN of a compound with moments on an open d shell can be several times too narrow."]}, "run_times": {"this_property": ["r²SCAN single point, 6 runs (38 atoms, spin-polarised): from 19 s (50 k-points) to 55 s (48 k-points) on 16 vCPUs (Intel Xeon), summing to 3.7 min.", "UppASD, classical Heisenberg Monte Carlo temperature scan with the model's ground state and spin waves (1 spin and 7 couplings per cell, supercells of some thousands of spins): 18 s on 16 vCPUs (AMD EPYC).", "Together these used 64 vCPU-minutes."]}}